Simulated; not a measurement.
{"material": "I4₁md TaAs(103) on P-3m1 Sb₂Te(0001)", "family": "joints between two conductors", "design": {"substrate": "Sb2Te", "film": "TaAs", "fit": 1}, "method": "One abrupt interface between two stoichiometric slabs in vacuum, at 0 K, with the film strained to the substrate. Indices are on the axes of each space group's standard setting. Each crystal was relaxed beforehand in r²SCAN+rVV10 in VASP. The learned potential PET-MAD ranked its faces and endings, and with D3 chose the arrangement, and but for magnetic metals and some other magnets set the film's thinning and inner displacements and each slab's far face, which DFT holds as they are. r²SCAN+rVV10 in our DFT code (PAW, 480 eV, dipole correction) relaxed up to 6 Å on each side of the interface, and the same atoms of each slab alone, for up to three pairs of endings. The values are those of the pair with the highest work of separation less the cost of its two cuts, which is the potential's less what the bare slabs gain in DFT.", "check_against_measurements": {"summary": "The works were compared with published values for 30 pairs. The 6 pairs of solid elements, whose values rest on estimated surface energies, were 0.27 J/m² off (root mean square), but the 24 of a metal on a carbide, nitride or boride, mostly measured as liquid drops and then raised by 28% (the median by which the solid metals' calculated surface energies exceed their liquids' measured surface tensions), were 1.3 J/m² too high on average, and their differences hardly beat predicting none (1.15 against 1.26 J/m²). The work functions of 41 faces, nearly all of elements, were 0.31 eV off, and 0.11 eV too low on average. Works between other compounds, and the distance, are unchecked. About a fifth of the library was added after this comparison: most of its magnets, ordered alloys and semimetals, every crystal of over 24 atoms, and those with Pr, Nd or a noble gas.", "properties": {"work of separation": {"bar": "missed, with an error in a change of 1.18 J/m², against a bar of 0.45 and 1.44 for predicting no change", "least_change_taken_as_resolved": "1.45 J/m²"}, "contact potential": {"bar": "missed, with an error in a change of 0.41 eV, against a bar of 0.30 and 0.82 for predicting no change", "least_change_taken_as_resolved": "0.45 eV"}}}, "warnings": ["Nothing tests how far the two crystals would react in time, or whether this interface could be grown. Other faces, endings or oxygen contents can give very different values."], "caution": "Some of these results are doubtful; see the notes after them.", "substrate": {"formula": "Sb2Te", "space_group": "P-3m1", "lattice_lengths_A": [4.316, 4.316, 17.768], "face": "(0001)", "cells_in_the_ending": 1, "outer_planes_before_relaxing": "Sb, Sb at 1.5 Å", "on_the_relaxed_bare_face": "each element's outermost atom lies at a depth of 0.0 Å for Sb and 7.9 Å for Te", "bare_work_function_eV": 4.34}, "film": {"formula": "TaAs", "space_group": "I4_1md", "lattice_lengths_A": [3.437, 3.437, 11.67], "face": "(103)", "cells_in_the_ending": 1, "outer_planes_before_relaxing": "As, TaAs at 0.6 Å, Ta at 1.3 Å, As at 2.6 Å", "on_the_relaxed_bare_face": "each element's outermost atom lies at a depth of 0.0 Å for As and 1.0 Å for Ta", "note": "The lattice lengths are the unstrained crystal's, and the bare levels the strained film's.", "bare_work_function_eV": 4.85}, "fit": "5 cells of TaAs(103) on 8 of Sb₂Te(0001), with [3-5-1] along [5-4-10], in 129.0 Å² and 172 atoms; the film is strained by +0.4% and −4.0% in the plane and +1.1% along its normal", "values": {"work_of_separation_J_per_m2": 0.66, "shortest_distance_across_A": 2.79, "contact_potential_eV": 0.5}, "standard_errors": {"contact_potential_eV": 0.08}, "definitions": {"work_of_separation_J_per_m2": "The energy to part the interface into two relaxed slabs, with the film still strained.", "shortest_distance_across_A": "The shortest distance between an atom of the substrate and one of the film.", "contact_potential_eV": "The film's work function less the substrate's, on the bare faces that join.", "standard_errors": "Rough allowances for tied endings, a field in a slab, charge in r²SCAN's bands or a semimetal's gap on the k-mesh. They aren't statistical, and leave out the method's own error."}, "search": ["the learned potential PET-MAD, with D3's dispersion, relaxed 32 placings of 2 pairs of endings, and has a work of separation of 0.91 J/m² for this one", "Sb₂Te ends, before relaxing and in one cell of its face, in Sb, Sb at 1.5 Å", "TaAs ends, before relaxing and in one cell of its face, in As, TaAs at 0.6 Å, Ta at 1.3 Å, As at 2.6 Å"], "other_endings": ["in the same DFT with Sb₂Te ending in Te, Sb at 1.7 Å, which ranks 0.18 J/m² behind: contact potential +0.45 eV and work of separation 0.48 J/m², with a bare work function of 4.40 eV for Sb₂Te and Ta–Te nearest across (its joined cell's furthest atom, of Te, moved 0.35 Å)"], "bonding": "shortest distance across 2.79 Å (As–Sb, the film's atom first); contacts within 1.17 times their covalent radii and 0.7 Å of both atoms' shortest: As–Sb 3.1 per nm² at 2.79–2.97 Å, Ta–Sb 5.4 per nm² at 2.90–3.56 Å", "structure": {"cell_A": [[-2.158, 11.213, 0.0], [-10.789, -3.738, 0.0], [0.0, 0.0, 43.2]], "symbols": "Te Sb Te Sb Te Sb Sb Sb Sb Te Sb Te Sb Te Sb Sb Sb Sb Te Sb Te Sb Te Sb Sb Sb Sb Te Sb Te Sb Te Sb Sb Sb Sb Te Sb Te Sb Te Sb Sb Sb Sb Te Sb Te Sb Te Sb Sb Sb Sb Te Sb Te Sb Te Sb Sb Sb Sb Te Sb Te Sb Te Sb Sb Sb Sb Ta Ta As As Ta Ta As As Ta Ta As As Ta Ta As As Ta Ta As As Ta Ta As As Ta Ta As As Ta Ta As As Ta Ta As As Ta Ta As As Ta Ta As As Ta Ta As As Ta Ta As As Ta Ta As As Ta Ta As As Ta Ta As As Ta Ta As As Ta Ta As As Ta Ta As As Ta Ta As As Ta Ta As As Ta Ta As As Ta Ta As As Ta Ta As As Ta Ta As As", "substrate_atoms": 72, "positions_from_the_learned_potential_A": [[-8.63, 2.49, 7.18], [-6.47, 1.25, 8.86], [-8.63, 0.0, 10.82], [-8.63, 2.49, 12.74], [-6.47, 1.25, 14.43], [-8.63, -0.0, 16.98], [-8.64, 2.5, 18.5], [-6.44, 1.22, 20.61], [-8.59, 0.11, 22.28], [-10.79, 6.23, 7.18], [-8.63, 4.99, 8.86], [-10.79, 3.74, 10.82], [-10.79, 6.23, 12.74], [-8.63, 4.98, 14.43], [-10.79, 3.74, 16.98], [-10.8, 6.24, 18.53], [-8.54, 4.97, 20.69], [-10.73, 3.81, 22.25], [-4.32, 2.49, 7.18], [-2.15, 1.25, 8.86], [-4.32, 0.0, 10.82], [-4.32, 2.49, 12.74], [-2.16, 1.25, 14.43], [-4.32, -0.0, 16.98], [-4.33, 2.49, 18.49], [-2.18, 1.2, 20.73], [-4.36, -0.09, 22.15], [-6.47, 6.23, 7.18], [-4.31, 4.99, 8.86], [-6.47, 3.74, 10.82], [-6.47, 6.23, 12.74], [-4.32, 4.98, 14.43], [-6.47, 3.74, 16.98], [-6.49, 6.24, 18.5], [-4.27, 4.96, 20.57], [-6.4, 3.72, 22.15], [-6.47, -1.24, 7.18], [-6.47, 8.73, 8.86], [-8.63, 7.48, 10.82], [-6.47, -1.25, 12.74], [-6.47, 8.72, 14.43], [-8.63, 7.48, 16.98], [-6.52, -1.26, 18.53], [-6.5, 8.57, 20.7], [-8.62, 7.39, 22.33], [-10.79, -1.24, 7.18], [-8.63, -2.49, 8.86], [-10.79, -3.74, 10.82], [-10.79, -1.25, 12.74], [-8.63, -2.49, 14.43], [0.0, 0.0, 16.98], [-10.79, -1.24, 18.51], [-8.65, -2.52, 20.88], [-0.14, 0.05, 22.54], [-2.16, 6.23, 7.18], [-10.78, 1.25, 8.86], [-2.16, 3.74, 10.82], [-2.16, 6.23, 12.74], [-10.79, 1.25, 14.43], [-2.16, 3.74, 16.98], [-2.16, 6.29, 18.53], [-10.7, 1.35, 20.7], [-2.12, 3.77, 22.11], [-4.32, 9.97, 7.18], [-2.15, 8.73, 8.86], [-4.32, 7.48, 10.82], [-4.32, 9.97, 12.74], [-2.16, 8.72, 14.43], [-4.32, 7.48, 16.98], [-4.32, 9.97, 18.51], [-2.13, 8.75, 20.77], [-4.34, 7.39, 22.22], [-5.28, 1.24, 35.58], [-8.17, 2.9, 35.2], [-4.57, -1.17, 36.02], [-7.52, 0.53, 34.7], [-3.5, 0.21, 33.77], [-6.17, 1.75, 32.79], [-8.43, 3.05, 32.75], [-5.43, -0.67, 32.14], [-8.86, 1.31, 30.89], [-4.24, 0.63, 30.19], [-6.45, 1.91, 30.21], [-9.17, 3.48, 29.5], [-6.96, 0.2, 28.3], [-9.67, 1.77, 27.56], [-4.54, 0.8, 27.64], [-7.26, 2.37, 26.9], [-5.04, -0.91, 25.73], [-7.8, 0.64, 25.04], [-9.98, 1.92, 24.96], [-5.41, 1.3, 24.37], [-3.56, 4.23, 35.58], [-6.44, 5.89, 35.2], [-2.84, 1.82, 36.02], [-5.79, 3.52, 34.7], [-1.78, 3.2, 33.77], [-4.44, 4.74, 32.79], [-6.7, 6.04, 32.75], [-3.71, 2.32, 32.14], [-7.14, 4.3, 30.89], [-2.51, 3.62, 30.19], [-4.73, 4.9, 30.21], [-7.45, 6.47, 29.5], [-5.23, 3.2, 28.3], [-7.94, 4.76, 27.56], [-2.82, 3.79, 27.63], [-5.53, 5.36, 26.9], [-3.31, 2.09, 25.74], [-6.05, 3.66, 25.01], [-8.23, 4.92, 24.96], [-3.67, 4.3, 24.37], [-1.83, 7.22, 35.58], [-4.72, 8.88, 35.2], [-1.12, 4.81, 36.02], [-4.07, 6.51, 34.7], [-10.84, 2.45, 33.77], [-2.72, 7.73, 32.79], [-4.97, 9.03, 32.75], [-1.98, 5.31, 32.14], [-5.41, 7.29, 30.89], [-11.58, 2.88, 30.19], [-3.0, 7.89, 30.21], [-5.72, 9.46, 29.5], [-3.5, 6.19, 28.3], [-6.22, 7.76, 27.56], [-11.87, 3.05, 27.63], [-3.8, 8.36, 26.92], [-1.58, 5.09, 25.74], [-4.31, 6.69, 25.03], [-6.49, 7.95, 24.96], [-1.94, 7.27, 24.36], [-7.01, -1.75, 35.58], [-9.9, -0.09, 35.2], [-8.45, 7.06, 36.02], [-9.25, -2.46, 34.7], [-7.39, 8.43, 33.77], [-7.9, -1.24, 32.79], [-10.15, 0.06, 32.75], [-9.32, 7.55, 32.14], [-10.59, -1.68, 30.89], [-8.12, 8.86, 30.19], [-8.18, -1.08, 30.21], [-10.9, 0.49, 29.5], [-8.68, -2.79, 28.29], [-0.62, 2.52, 27.56], [-8.43, 9.02, 27.63], [-8.99, -0.63, 26.92], [-8.89, 7.31, 25.68], [-9.49, -2.35, 25.06], [-0.9, 2.7, 24.92], [-7.09, -1.7, 24.34], [-10.89, 6.47, 35.58], [-0.83, 0.66, 35.2], [-10.18, 4.07, 36.02], [-2.34, 9.5, 34.7], [-9.11, 5.44, 33.77], [-11.78, 6.98, 32.79], [-1.09, 0.81, 32.75], [-11.04, 4.56, 32.14], [-3.68, 10.28, 30.89], [-9.85, 5.87, 30.19], [-12.06, 7.14, 30.21], [-1.84, 1.23, 29.5], [-1.77, 9.18, 28.3], [-2.34, -0.46, 27.56], [-10.14, 6.04, 27.62], [-10.71, -3.6, 26.92], [-10.63, 4.32, 25.7], [-2.56, 9.67, 25.06], [-2.63, -0.3, 24.94], [-10.94, 6.48, 24.31]], "relaxed_positions_A": [[-8.63, 2.49, 7.18], [-6.47, 1.25, 8.86], [-8.63, 0.0, 10.82], [-8.63, 2.49, 12.74], [-6.47, 1.25, 14.43], [-8.63, 0.0, 16.98], [-8.63, 2.5, 18.51], [-6.45, 1.2, 20.66], [-8.62, 0.17, 22.38], [-10.79, 6.23, 7.18], [-8.63, 4.99, 8.86], [-10.79, 3.74, 10.82], [-10.79, 6.23, 12.74], [-8.63, 4.98, 14.43], [-10.79, 3.74, 16.98], [-10.8, 6.23, 18.51], [-8.54, 4.98, 20.74], [-10.73, 3.82, 22.31], [-4.32, 2.49, 7.18], [-2.15, 1.25, 8.86], [-4.32, 0.0, 10.82], [-4.32, 2.49, 12.74], [-2.16, 1.25, 14.43], [-4.32, 0.0, 16.98], [-4.32, 2.49, 18.49], [-2.21, 1.21, 20.8], [-4.37, -0.08, 22.23], [-6.47, 6.23, 7.18], [-4.31, 4.99, 8.86], [-6.47, 3.74, 10.82], [-6.47, 6.23, 12.74], [-4.32, 4.98, 14.43], [-6.47, 3.74, 16.98], [-6.48, 6.23, 18.52], [-4.26, 4.96, 20.62], [-6.39, 3.71, 22.18], [-6.47, -1.24, 7.18], [-6.47, 8.73, 8.86], [-8.63, 7.48, 10.82], [-6.47, -1.25, 12.74], [-6.47, 8.72, 14.43], [-8.63, 7.48, 16.98], [-6.49, -1.25, 18.5], [-6.53, 8.57, 20.77], [-8.64, 7.39, 22.4], [-10.79, -1.24, 7.18], [-8.63, -2.49, 8.86], [-10.79, -3.74, 10.82], [-10.79, -1.25, 12.74], [-8.63, -2.49, 14.43], [0.0, 0.0, 16.98], [-10.79, -1.24, 18.51], [-8.74, -2.5, 21.11], [-0.22, -0.02, 22.58], [-2.16, 6.23, 7.18], [-10.78, 1.25, 8.86], [-2.16, 3.74, 10.82], [-2.16, 6.23, 12.74], [-10.79, 1.25, 14.43], [-2.16, 3.74, 16.98], [-2.17, 6.26, 18.51], [-10.72, 1.37, 20.77], [-2.13, 3.76, 22.2], [-4.32, 9.97, 7.18], [-2.15, 8.73, 8.86], [-4.32, 7.48, 10.82], [-4.32, 9.97, 12.74], [-2.16, 8.72, 14.43], [-4.32, 7.48, 16.98], [-4.32, 9.96, 18.51], [-2.15, 8.73, 20.82], [-4.36, 7.37, 22.26], [-5.27, 1.24, 35.68], [-8.16, 2.91, 35.3], [-4.56, -1.16, 36.12], [-7.51, 0.54, 34.79], [-3.49, 0.21, 33.86], [-6.16, 1.75, 32.89], [-8.41, 3.05, 32.85], [-5.42, -0.67, 32.24], [-8.85, 1.32, 30.98], [-4.23, 0.64, 30.28], [-6.44, 1.91, 30.3], [-9.16, 3.48, 29.6], [-6.96, 0.21, 28.38], [-9.67, 1.78, 27.65], [-4.54, 0.81, 27.71], [-7.26, 2.38, 26.98], [-5.06, -0.92, 25.84], [-7.79, 0.63, 25.12], [-9.98, 1.95, 25.03], [-5.42, 1.29, 24.45], [-3.54, 4.23, 35.68], [-6.43, 5.9, 35.3], [-2.83, 1.83, 36.12], [-5.78, 3.53, 34.79], [-1.76, 3.2, 33.86], [-4.43, 4.74, 32.89], [-6.69, 6.04, 32.85], [-3.69, 2.32, 32.24], [-7.12, 4.31, 30.98], [-2.5, 3.63, 30.28], [-4.72, 4.9, 30.3], [-7.43, 6.47, 29.6], [-5.24, 3.21, 28.38], [-7.93, 4.77, 27.65], [-2.81, 3.81, 27.71], [-5.53, 5.38, 26.97], [-3.32, 2.09, 25.82], [-6.03, 3.66, 25.08], [-8.23, 4.92, 25.04], [-3.67, 4.32, 24.46], [-1.82, 7.22, 35.68], [-4.7, 8.89, 35.3], [-1.1, 4.82, 36.12], [-4.06, 6.52, 34.79], [-10.83, 2.46, 33.86], [-2.7, 7.73, 32.89], [-4.96, 9.03, 32.85], [-1.97, 5.31, 32.24], [-5.4, 7.3, 30.98], [-11.56, 2.88, 30.28], [-2.99, 7.89, 30.3], [-5.71, 9.46, 29.6], [-3.5, 6.2, 28.38], [-6.21, 7.76, 27.65], [-11.86, 3.07, 27.72], [-3.8, 8.39, 26.99], [-1.58, 5.13, 25.83], [-4.28, 6.7, 25.1], [-6.49, 7.95, 25.04], [-1.91, 7.33, 24.43], [-7.0, -1.75, 35.68], [-9.88, -0.08, 35.3], [-8.44, 7.06, 36.12], [-9.23, -2.45, 34.79], [-7.38, 8.44, 33.86], [-7.88, -1.24, 32.89], [-10.14, 0.06, 32.85], [-9.3, 7.56, 32.24], [-10.58, -1.67, 30.98], [-8.11, 8.86, 30.28], [-8.17, -1.08, 30.3], [-10.88, 0.49, 29.6], [-8.68, -2.78, 28.38], [-0.62, 2.54, 27.64], [-8.42, 9.02, 27.72], [-9.0, -0.62, 26.99], [-8.9, 7.31, 25.8], [-9.49, -2.34, 25.12], [-0.9, 2.73, 24.96], [-7.09, -1.72, 24.41], [-10.88, 6.48, 35.68], [-0.82, 0.66, 35.3], [-10.17, 4.07, 36.12], [-2.33, 9.51, 34.79], [-9.1, 5.45, 33.86], [-11.77, 6.98, 32.89], [-1.08, 0.81, 32.85], [-11.03, 4.57, 32.24], [-3.67, 10.29, 30.98], [-9.84, 5.87, 30.28], [-12.05, 7.14, 30.3], [-1.82, 1.24, 29.6], [-1.77, 9.2, 28.38], [-2.34, -0.45, 27.64], [-10.13, 6.05, 27.72], [-10.71, -3.58, 27.01], [-10.62, 4.35, 25.82], [-2.55, 9.7, 25.13], [-2.66, -0.3, 25.0], [-10.92, 6.49, 24.35]], "largest_force_eV_per_A": 0.029}, "notes_on_the_results": {"warnings": ["Sb₂Te has few states at its Fermi level, which its faces, strain or doping can therefore move, and it's calculated without spin–orbit coupling. On this k-mesh its slab shows a gap of 0.16 eV, within which that level is unsure, and the standard errors allow half of it.", "TaAs has few states at its Fermi level, which its faces, strain or doping can therefore move, and it's calculated without spin–orbit coupling."]}, "run_times": ["structure search with the learned potential PET-MAD and D3 (172 atoms): 570 s on 16 vCPUs (AMD EPYC).", "r²SCAN+rVV10 relaxation of a slab in our DFT code, 5 runs (72 to 172 atoms): 55 to 788 s each on 16 vCPUs (AMD EPYC).", "r²SCAN+rVV10 single point of a slab in our DFT code, 2 runs (172 atoms): 440 to 485 s each on 60 vCPUs (Intel Xeon).", "r²SCAN+rVV10 single point of a slab in our DFT code, 3 runs (72 to 100 atoms): 80 to 200 s each on 16 vCPUs (AMD EPYC, Intel Xeon)."]}